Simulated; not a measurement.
{"formula": "AgGaTeSe", "space_group": "Cc", "property": "doping limits", "method": {"name": "r²SCAN+rVV10 supercells of the charged native defects, at one k-point, corrected for their size, and set against HSE06's band edges", "program": "VASP 6.6.1, with our DFT code for the band edges and the permittivity, and pydefect 0.10.1 for the correction", "known_error": "Where two crystals' limits differed by 0.75 eV or more, the one with the lower value had reached the higher measured carrier density in 26 of 26 p-type pairs, mostly against three oxides, and 36 of 47 n-type ones, and in wide gaps the limits can be too hopeful by 0.7 eV or more."}, "notes": ["The limits are from vacancies of Ag, Ga, Te and Se; interstitial Ag, Ga, Te and Se; the antisites Se on Ag, Se on Ga, Te on Ag, Te on Ga, Ag on Se, Ag on Te, Ga on Se, Ga on Te, Ga on Ag and Ag on Ga. Net charges are in brackets, with any spin. With its electrons paired, each is taken at its usual charges, or, if it has none, at growing charges of both signs, up to one that is too great for it, and beyond 4 only as far as its ions' full charges lead. Unpaired electrons are tried where one of those states has a level for them. A listed state needn't be the defect's stable one anywhere in the gap, and at a high charge may include carriers that the host traps beside it. The supercell has 48 atoms, and its images lie 11.2 Å apart. There, at one mean-value k-point, away from Γ, VASP relaxed 96 defect structures with PBEsol, and then, with r²SCAN+rVV10, each defect's best at each charge that it held. A relaxation stops, often at its first step in the second functional, once it is predicted to gain under 4 meV more in the first or 8 meV in the second, and that gain is counted. One that runs out of steps may have up to 50 meV left. The size correction (after Kumagai and Oba) uses a static permittivity of 11.2 to 11.7 by axis.", "A limit is the Fermi level at which the first of these native defects costs nothing, and says nothing of whether a dopant dissolves or is shallow.", "The remaining notes are on the crystal's structure and ground state.", "r²SCAN+rVV10 puts Cu's and Ag's filled d levels too high, so such a compound's gap is typically 0.6 to 1.1 eV too narrow, and can close."], "caution": "Some of these results are doubtful; see the notes after them.", "values": {"host_band_gap_eV": 1.29, "p_type_limit_above_valence_band_eV": -0.14, "n_type_limit_below_conduction_band_eV": 0.48, "growth_for_these_limits": "the best for each doping"}, "structure": {"cell": {"a": 8.706, "b": 8.704, "c": 7.113, "beta": 126.12}, "sites": [["Ag", "4a", 0, 0.135, 0], ["Ga", "4a", 0.0229, 0.3848, 0.4991], ["Te", "4a", 0.152, 0.1351, 0.7505], ["Se", "4a", 0.1268, 0.3899, 0.2485]], "relaxed_in": "r²SCAN+rVV10", "starting_structure": "a calculated one from the Open Quantum Materials Database"}, "ground_state": {"method": "r²SCAN+rVV10", "program": "our DFT code", "energy_above_hull_meV_per_atom": 12, "magnetic_order": "none"}, "notes_on_the_results": {"notes": ["Aligned by the mean electrostatic potential, HSE06's valence-band top lies 0.30 eV below r²SCAN+rVV10's, and its conduction-band bottom 0.24 eV above r²SCAN+rVV10's, whose gap is 0.75 eV with the supercell's settings. These values leave out spin–orbit coupling, which narrows the ground state's gap by 0.09 eV. The chemical potentials are bounded by the crystal's competing phases, calculated in our DFT code with r²SCAN+rVV10 at 0 K. Any lower form of its own formula is ignored. These energies put the crystal 12 meV per atom above its competing phases of other formulas, which is within the functional's error, so it is taken as level with them, which narrows the chemical potentials' range or fixes them.", "p-type limit: −0.14 eV, counted from the valence-band top into the gap, and so inside the band. Only with the Fermi level there would Ga on Ag (2+) cost nothing. By HSE06's edges that is too near the edge to tell whether p-type doping is hindered. This is with chemical potentials, counted from the elements at 0 K, of −0.12 eV for Ag, −1.08 eV for Ga, 0.00 eV for Te and −0.44 eV for Se, in equilibrium with elemental Te, solid Ag₂Te from the Materials Project, solid Ga₂Se₃ from the Materials Project and solid AgGaTe₂ from the Materials Project.", "In that growth, with the Fermi level at the valence-band top, the formation energies, in the order in which the donors would pin it, are 0.27 eV for Ga on Ag (2+), 0.47 eV for interstitial Ag (+), 2.20 eV for interstitial Ga (3+), 1.51 eV for Te on Ag (2+, spin 1/2), 2.54 eV for Te on Ag (3+), 1.85 eV for interstitial Ga (2+, spin 1/2), 1.85 eV for Te on Ga (2+, spin 1/2), 1.86 eV for the Te vacancy (2+), 1.90 eV for the Se vacancy (2+), 1.04 eV for Ga on Ag (+, spin 1/2), 1.13 eV for Te on Ag (+), 3.75 eV for Ga on Se (3+), 3.98 eV for Ga on Te (3+), 1.34 eV for Te on Ga (+), 1.51 eV for Se on Ag (+), 3.06 eV for Ga on Se (2+, spin 1/2), 3.23 eV for Ga on Te (2+, spin 1/2), 1.75 eV for interstitial Ga (+), 1.87 eV for Ag on Se (+), 1.96 eV for Ag on Te (+), 2.00 eV for Se on Ga (+), 2.61 eV for Ga on Se (+), 2.64 eV for the Te vacancy (+, spin 1/2), 2.69 eV for the Se vacancy (+, spin 1/2) and 2.71 eV for Ga on Te (+). Where a defect costs more at a greater charge, by these energies it never takes that charge with the Fermi level in the gap. Ga on Ag (2+) has 2 Se at 2.50 Å and 2 Te at 2.66 Å, where Ag had 2 Se at 2.64 Å and 2 Te at 2.77 Å.", "n-type limit: 0.48 eV, counted from the conduction-band bottom into the gap. With the Fermi level there, the Ag vacancy (−) costs nothing. This is with chemical potentials, counted from the elements at 0 K, of 0.00 eV for Ag, −0.72 eV for Ga, −0.24 eV for Te and −0.68 eV for Se, in equilibrium with elemental Ag, solid Ag₂Te from the Materials Project, solid Ga₂Se₃ from the Materials Project and solid AgGaTe₂ from the Materials Project.", "In that growth, with the Fermi level at the conduction-band bottom, the formation energies, in the order in which the acceptors would pin it, are −0.48 eV for the Ag vacancy (−), 0.12 eV for Ag on Ga (2−), 0.43 eV for the Ga vacancy (3−), 0.65 eV for the Ga vacancy (2−, spin 1/2), 0.53 eV for Ag on Ga (−, spin 1/2), 1.09 eV for the Se vacancy (2−), 2.41 eV for Ag on Te (3−), 2.81 eV for Ag on Se (3−), 2.11 eV for the Te vacancy (2−), 2.38 eV for Ag on Se (2−, spin 1/2), 2.42 eV for Ga on Te (2−, spin 1/2), 2.44 eV for interstitial Se (2−), 3.66 eV for Ga on Te (3−), 3.80 eV for Ga on Se (3−), 1.28 eV for the Se vacancy (−, spin 1/2), 2.58 eV for Ga on Se (2−, spin 1/2), 1.61 eV for Ag on Se (−), 1.81 eV for Ag on Te (−), 1.90 eV for Ga on Te (−), 2.09 eV for the Te vacancy (−, spin 1/2), 2.21 eV for Ga on Se (−) and 2.62 eV for interstitial Se (−, spin 1/2). Where a defect costs more at a greater charge, by these energies it never takes that charge with the Fermi level in the gap. For interstitial Te (2−) and interstitial Te (−) there is only a rough estimate from PBEsol, by which each would pin the Fermi level later. Around the Ag vacancy (−), its 2 nearest Se (at first 2.64 Å away) move about 0.15 Å inwards, and its 2 nearest Te (at first 2.77 Å away) move about 0.25 Å inwards.", "Se on Ag (3+), Se on Ag (2+), Se on Ga (3+), Se on Ga (2+), Te on Ga (3+), Ag on Se (3+), Ag on Se (2+), Ag on Te (3+), Ag on Te (2+), Ga on Se (5+), Ga on Se (4+), Ga on Te (5+) and Ga on Te (4+) are left out, since each doesn't hold that charge here, and takes electrons from the valence band or from distant atoms. Ag on Te (2−) is left out, since it doesn't hold that charge here, and gives electrons to the conduction band or to distant atoms. Whether a defect holds a charge was tested only in PBEsol or r²SCAN, so a state that is left out might be held with the Fermi level between r²SCAN's band edge and HSE06's. The p-type limit lies beyond r²SCAN's own band edge, so such a state could pin the Fermi level sooner. A hole or an electron in a wide orbital that is made of a band's own states is taken to move with that band's edge from r²SCAN to HSE06. The formation energies above include that change, which is 0.60 eV for Te on Ag (3+), 0.30 eV for Te on Ag (2+, spin 1/2), 0.30 eV for Te on Ga (2+, spin 1/2), 0.60 eV for Ga on Se (3+), 0.30 eV for Ga on Se (2+, spin 1/2), 0.60 eV for Ga on Te (3+), 0.30 eV for Ga on Te (2+, spin 1/2), 0.24 eV for Ag on Se (2−, spin 1/2), 0.48 eV for Ga on Se (3−) and 0.48 eV for Ga on Te (3−)."]}, "run_times": {"this_property": ["Our DFT code, r²SCAN single point, 2 runs (8 atoms): 15 s (48 k-points) and 31 s (180 k-points) on 4 vCPUs (AMD EPYC).", "Our DFT code, r²SCAN single point with band energies (8 atoms, 5×5×5 k-mesh, bands at 171 k-points): 18 s on 16 vCPUs (AMD EPYC).", "Our DFT code, r²SCAN single point with band energies, 2 runs (8 atoms): 15 s (80 k-points, bands at 4 k-points) and 20 s (5×5×5 k-mesh, bands at 5 k-points) on 4 vCPUs (AMD EPYC).", "Our DFT code, HSE06 single point with band energies (8 atoms, 75 k-points, bands at 1 k-point): 1.8 min on 16 vCPUs (AMD EPYC).", "Our DFT code, HSE06 single point (8 atoms, 75 k-points): 94 s on 16 vCPUs (AMD EPYC).", "Our DFT code, r²SCAN DFPT Γ-point phonons, permittivity and Born charges with their ground state (8 atoms, 5×5×5 k-mesh, 294-point k-mesh for the density and further k-points of its own for the field's response): 3.2 min on 16 vCPUs (AMD EPYC).", "pydefect, finite-size charge corrections, 149 runs: 1 to 3 s each on 4 vCPUs, summing to 5.4 min.", "Its runs, timed or not, include those on the perfect crystal, and any on an element, but not those behind its hull of competing phases."]}}